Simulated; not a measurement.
{"material": "amorphous Sb₄₉Te₃₂S₁₉", "nominal_atomic_percent": {"S": 19.0, "Sb": 49.0, "Te": 32.0}, "how_its_cells_were_made": "A learned potential (a NEP) cooled 6 melts of about 100 atoms (starting temperature 1200 K) at 0.7 to 2.1 K/ps, under 0.3 GPa, and another, PET-MAD, annealed them. VASP, in r²SCAN+rVV10 without spin, then relaxed each glass's atoms and volume at 0 K. The melts were cooled under a load, which was chosen to bring six trial glasses near their measured densities. So fast a quench leaves more disorder than a real glass has, and the composition may really crystallise or unmix.", "cell": "Number 2 of 6. One cell's values scatter about the glass's.", "atoms_in_the_cell": {"S": 19, "Sb": 50, "Te": 33}, "structure": {"method": "A learned potential's quench, last relaxed in r²SCAN+rVV10 by our DFT code.", "cubic_cell_side_angstrom": 14.918, "positions_angstrom": {"S": [[2.77, 2.22, 6.68], [14.55, 7.79, 6.9], [7.09, 7.88, 9.29], [11.49, 4.63, 12.89], [9.92, 9.02, 1.51], [6.62, 10.31, 3.95], [5.14, 12.84, 2.13], [1.66, 3.9, 3.62], [5.13, 0.61, 8.99], [0.44, 7.29, 3.59], [6.93, 10.58, 11.66], [1.65, 2.22, 0.34], [9.41, 9.68, 6.83], [7.67, 13.88, 10.51], [6.25, 10.15, 0.05], [11.63, 1.61, 10.74], [14.03, 2.11, 5.48], [8.41, 2.13, 8.27], [10.19, 2.17, 5.29]], "Sb": [[11.31, 7.04, 7.79], [1.03, 11.95, 2.32], [11.99, 13.95, 5.15], [0.15, 1.99, 3.23], [12.6, 6.49, 11.61], [4.79, 11.9, 4.51], [1.18, 14.77, 12.39], [9.27, 7.81, 3.76], [12.64, 1.8, 8.54], [4.94, 5.64, 14.9], [9.54, 2.6, 0.54], [14.69, 2.38, 12.2], [2.69, 6.22, 1.71], [9.75, 14.74, 12.43], [2.79, 11.48, 11.02], [8.53, 11.56, 10.04], [13.77, 13.48, 9.4], [7.18, 8.52, 6.88], [0.74, 11.06, 13.07], [7.47, 5.41, 9.2], [12.65, 10.89, 8.6], [1.32, 7.95, 12.71], [8.35, 10.1, 13.6], [3.8, 2.66, 4.38], [3.97, 3.39, 9.75], [0.66, 5.89, 14.57], [2.63, 9.82, 4.31], [2.18, 13.05, 14.77], [10.38, 7.0, 0.17], [10.25, 3.68, 10.96], [2.13, 3.73, 13.2], [1.72, 13.82, 9.7], [8.54, 11.77, 5.89], [10.91, 1.61, 2.97], [4.51, 12.65, 13.04], [12.89, 4.34, 5.17], [7.6, 0.62, 1.37], [6.26, 7.43, 1.85], [3.66, 0.86, 0.62], [14.38, 10.75, 6.18], [13.45, 6.9, 2.04], [1.37, 8.29, 8.5], [7.88, 2.81, 5.93], [7.2, 11.59, 1.79], [7.38, 14.78, 8.2], [0.58, 5.73, 5.5], [5.74, 4.84, 11.52], [11.89, 11.84, 1.54], [4.29, 7.12, 10.49], [3.88, 0.08, 6.95]], "Te": [[1.93, 5.45, 10.43], [13.66, 13.12, 12.34], [14.25, 10.09, 1.12], [9.51, 14.02, 2.88], [6.16, 0.52, 5.09], [5.21, 4.67, 7.58], [14.61, 13.63, 6.27], [9.06, 6.0, 6.4], [11.98, 7.49, 4.39], [8.17, 2.37, 12.33], [10.46, 13.37, 7.51], [1.98, 10.91, 7.44], [11.53, 0.84, 14.54], [3.85, 7.83, 5.96], [12.96, 4.74, 8.37], [10.72, 11.79, 11.74], [14.27, 9.32, 10.3], [13.86, 13.87, 1.91], [3.4, 8.99, 1.64], [8.43, 5.47, 2.41], [4.2, 0.58, 12.58], [10.2, 7.36, 10.35], [7.64, 13.77, 14.13], [4.06, 8.45, 13.02], [12.31, 8.53, 13.52], [8.16, 7.27, 13.36], [5.42, 3.17, 1.42], [5.34, 6.14, 4.27], [13.03, 4.09, 2.17], [0.41, 2.27, 9.46], [6.14, 11.3, 7.47], [11.59, 11.26, 4.3], [2.56, 0.21, 3.53]]}}, "density": {"method": "The volume that VASP's r²SCAN+rVV10 gave after the learned potential's quench.", "known_error": "It was about 4% under the measured density in 32 chalcogenide glasses and films.", "g_per_cm3": 5.46}, "thermal_conductivity": {"method": "Calculated by the harmonic theory of Allen and Feldman, in r²SCAN+rVV10 without spin, by our plane-wave PAW DFT code. That relaxed the cell's atoms again at its volume, to 0.003 eV/Å, and found its force constants by perturbation theory, at 300 eV and Γ. They were interpolated to 4×4×4 wavevectors. The long-ranged forces of the Born charges are left out in this cell, and the levels there are smeared by 0.05 eV. A mode's diffusivity sums its couplings to the others by the heat flux, and we gave that sum's delta function a Gaussian's standard deviation of 0.31 meV, which is four spacings of the lower half of the modes. The modes have Bose–Einstein statistics, and the structure is frozen at every temperature. Anharmonicity, the long free paths of sound waves, any electrons' heat and a film's interfaces are left out.", "known_error": "It usually reads low, and it failed its check on changes. For about 35 chalcogenide glasses and films at room temperature, it gave a median of about 0.75 of the measured value, and 0.6 to 1.15 for eight in ten. Most bulk selenides read about 0.7, as did Ge₂Sb₂Te₅, the best-measured film, while one laboratory's films and two Te-rich glasses mostly read high. It followed the changes among bulk Ge–Ga–Se glasses, but among like tellurides it did worse than assuming none. Other temperatures are unchecked, and many such glasses soften or crystallise below 600 K.", "at_300_k_w_per_m_k": 0.142, "along_x_y_and_z_at_300_k_w_per_m_k": [0.126, 0.144, 0.156], "by_temperature_w_per_m_k": {"100 K": 0.132, "150 K": 0.138, "200 K": 0.14, "250 K": 0.141, "300 K": 0.142, "400 K": 0.143, "500 K": 0.143, "600 K": 0.143}, "notes_on_the_results": {"cautions": ["Its response to a field was very uneven, or off by over 10% by the program's estimate, so it was run again without the field."]}}, "notes_on_the_results": {"remarks": ["2 of the 6 melts showed Bragg peaks at first, and ended amorphous only when cooled again, faster."]}, "run_times": ["r²SCAN+rVV10 relaxation, perturbation theory with a field and Allen–Feldman sums in our DFT code (102 atoms): 2,583 s on 16 vCPUs (AMD EPYC).", "r²SCAN+rVV10 relaxation, perturbation theory and Allen–Feldman sums in our DFT code (102 atoms): 2,483 s on 16 vCPUs (AMD EPYC)."]}